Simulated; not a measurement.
{"material": "amorphous Al₈₀B₂₀ oxide", "nominal_atomic_percent": {"Al": 32.0, "B": 8.0, "O": 60.0}, "how_its_cells_were_made": "The learned potential PET-MAD-S 1.6 cooled 6 melts of about 100 atoms (starting temperature 3400 to 4000 K) at 93 to 110 K/ps, with its pressure corrected to DFT's, to 45% of their starting temperature, and then to 300 K in a few ps. VASP, in r²SCAN+rVV10 without spin, then relaxed each glass's atoms and volume at 0 K. Springs kept the hot anions from pairing. So fast a quench leaves more disorder than a real glass has, and the composition may really crystallise or unmix.", "cell": "Number 4 of 6. One cell's values scatter about the glass's.", "atoms_in_the_cell": {"Al": 32, "B": 8, "O": 60}, "structure": {"method": "A learned potential's quench, last relaxed in r²SCAN+rVV10 by our DFT code.", "cubic_cell_side_angstrom": 10.048, "positions_angstrom": {"Al": [[0.04, 9.56, 6.2], [2.77, 9.47, 6.3], [7.62, 3.78, 3.58], [3.52, 7.0, 5.31], [4.08, 2.49, 5.89], [0.6, 0.65, 3.28], [7.35, 5.41, 0.56], [0.92, 7.72, 4.42], [1.42, 1.74, 0.93], [8.35, 6.46, 2.81], [8.84, 9.86, 0.52], [2.06, 3.97, 5.37], [6.64, 7.39, 5.24], [3.49, 6.75, 1.6], [4.72, 0.82, 8.67], [9.01, 6.67, 7.0], [8.78, 2.4, 6.71], [0.12, 4.21, 8.9], [0.32, 7.12, 1.31], [7.48, 9.55, 7.41], [6.1, 1.09, 1.78], [7.14, 4.9, 7.67], [7.08, 2.16, 9.16], [2.1, 9.11, 9.94], [4.19, 7.74, 8.47], [6.31, 8.4, 2.14], [5.15, 0.09, 5.41], [8.99, 2.64, 1.1], [1.71, 1.83, 7.93], [3.53, 3.38, 2.59], [3.43, 9.56, 2.78], [5.34, 5.61, 3.25]], "B": [[5.74, 2.51, 3.67], [6.91, 8.14, 9.46], [4.08, 4.97, 6.88], [9.74, 3.02, 4.11], [9.7, 5.35, 4.78], [4.8, 5.44, 9.28], [3.59, 3.11, 9.86], [1.85, 6.34, 9.42]], "O": [[2.86, 2.86, 1.0], [0.26, 8.71, 0.57], [5.15, 9.77, 2.43], [4.84, 2.27, 2.58], [4.99, 7.22, 2.46], [3.61, 9.6, 4.59], [7.72, 3.65, 0.32], [2.17, 7.58, 8.91], [3.79, 9.43, 9.12], [5.88, 3.94, 4.06], [2.44, 2.85, 6.62], [7.02, 2.11, 3.03], [1.47, 5.29, 8.67], [7.34, 6.23, 6.47], [2.17, 0.75, 2.42], [9.21, 3.38, 2.79], [8.74, 0.67, 6.67], [8.9, 5.37, 8.22], [8.5, 1.4, 9.84], [2.51, 7.17, 3.89], [2.84, 8.48, 1.47], [0.02, 6.34, 5.61], [0.54, 4.35, 4.55], [4.1, 0.77, 6.75], [3.44, 2.2, 8.83], [9.88, 1.1, 1.73], [7.3, 7.68, 3.57], [1.43, 0.44, 6.9], [8.61, 3.05, 5.06], [5.66, 1.58, 0.11], [5.43, 1.75, 4.89], [8.94, 6.1, 1.08], [8.47, 5.35, 4.21], [6.39, 0.83, 7.97], [4.86, 3.89, 6.72], [0.59, 2.01, 4.31], [4.32, 5.84, 7.91], [4.31, 6.59, 10.0], [7.42, 9.79, 1.63], [3.03, 5.37, 6.01], [6.83, 7.44, 0.61], [7.47, 3.17, 7.65], [0.14, 9.4, 4.32], [6.29, 5.36, 9.14], [1.77, 6.24, 0.8], [7.97, 8.97, 9.19], [6.46, 9.06, 5.84], [6.02, 8.08, 8.43], [3.82, 5.09, 2.43], [0.43, 3.22, 0.32], [10.03, 7.1, 3.03], [6.92, 5.29, 2.32], [3.88, 8.1, 6.69], [4.35, 4.2, 9.79], [5.17, 6.48, 4.87], [8.9, 8.37, 6.89], [0.16, 2.87, 7.72], [1.44, 8.29, 6.02], [3.18, 3.19, 4.3], [1.5, 0.75, 9.54]]}}, "density": {"method": "The volume that VASP's r²SCAN+rVV10 gave after the learned potential's quench.", "known_error": "It was 4% from the measured density (root mean square) in 45 oxide glasses and dense films.", "g_per_cm3": 3.13}, "thermal_conductivity": {"method": "Calculated by the harmonic theory of Allen and Feldman, in r²SCAN+rVV10 without spin, by our plane-wave PAW DFT code. That relaxed the cell's atoms again at its volume, to 0.003 eV/Å, and found its force constants by perturbation theory, at 500 eV and Γ. They were interpolated to 4×4×4 wavevectors, with the long-ranged forces of the Born charges. A mode's diffusivity sums its couplings to the others by the heat flux, and we gave that sum's delta function a Gaussian's standard deviation of 1.6 meV, which is four spacings of the lower half of the modes. The modes have Bose–Einstein statistics, and the structure is frozen at every temperature. Anharmonicity, the long free paths of sound waves, any electrons' heat and a film's interfaces are left out.", "known_error": "It usually reads low, and it failed its check on films. For about 55 bulk oxide glasses at room temperature, it gave a median 0.8 of the measured value, and 0.65 to 1.1 for eight in ten. About a quarter of those were measured as diffusivities, which we multiplied by our own heat capacities. For 19 oxide and nitride films the median was 0.8 too, but that range was 0.5 to 1.6, and it predicted the changes between one laboratory's films no better than assuming none. In–Zn and In–Ga–Zn oxides read 0.45 to 0.75, and no oxide of Hf or Zr could be checked. Other temperatures are nearly unchecked, and the cold values can be much lower still, as Si₃N₄'s was at 100 K.", "cautions": ["Some of these results are doubtful; see the notes after them."], "at_300_k_w_per_m_k": 1.47, "along_x_y_and_z_at_300_k_w_per_m_k": [1.48, 1.51, 1.43], "by_temperature_w_per_m_k": {"100 K": 0.553, "150 K": 0.882, "200 K": 1.14, "250 K": 1.33, "300 K": 1.47, "400 K": 1.66, "500 K": 1.76, "600 K": 1.83}, "notes_on_the_results": {"cautions": ["In this cell, halving or doubling the Gaussian changes the value at 100 K by 11%."]}}, "dielectric_response": {"method": "Perturbation theory in r²SCAN+rVV10 by our DFT code, on a shifted 2×2×2 mesh, with the ions' part from the harmonic modes at Γ. One soft mode can dominate that part in a cell.", "known_error": "These weren't themselves checked against measurements. In 356 oxide cells both constants were a median 2% above those of a method in VASP, whose static constant erred by about 25% against measured oxides. That one was 1.6 to 1.8 times too high for five of nine films with much La or Zr, and only 0.4 to 0.6 of the four highest measured constants, those of Nb₂O₅, SrTa₂O₆, LaLuO₃ and a bismuth borate.", "electronic_dielectric_constant": 2.81, "static_dielectric_constant": 7.88, "mean_born_charges_e": {"Al": 2.81, "B": 2.28, "O": -1.81}}, "run_times": ["r²SCAN+rVV10 relaxation, perturbation theory with a field and Allen–Feldman sums in our DFT code (100 atoms): 303 s on 16 vCPUs (AMD EPYC)."]}